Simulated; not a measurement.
{"formula": "SrF2", "space_group": "Fm-3m", "property": "the elastic constants, and the bulk, shear and Young's moduli", "method": {"name": "small strains, starting from the crystal as relaxed in optB88-vdW", "program": "VASP 6.6.1", "run_in": "optB88-vdW", "as_run": ["VASP strained the relaxed crystal, in optB88-vdW."], "in_general": "The cell is strained slightly along each independent direction, its atoms are relaxed, and the elastic constants are read from the stresses, in the ground state's own method and magnetic order. The moduli are Hill's means for a dense polycrystal at 0 K. They say how a perfect crystal gives at first, and nothing of when it yields or breaks. Our DFT code, VASP or ABINIT gives the forces and stresses, and our own scripts fit the constants to them. Outside our DFT code they also relax the atoms, and they correct VASP's stress for its cutoff."}, "notes": ["VASP strained the relaxed crystal, in optB88-vdW."], "values": {"bulk_modulus_in_GPa": 71, "shear_modulus_in_GPa": 34, "Young's_modulus_in_GPa": 87}, "structure": {"cell": {"a": 5.815}, "sites": [["Sr", "4a", 0, 0, 0], ["F", "8c", 0.25, 0.25, 0.25]], "relaxed_in": "optB88-vdW", "starting_structure": "a measured one from the Crystallography Open Database"}, "notes_on_the_results": {"notes": ["Elastic constants in GPa (atoms relaxed under strains of about 1%): C₁₁ = 122, C₁₂ = 45.1, C₄₄ = 31.0.", "A polycrystal, by Hill's mean: bulk modulus 70.7 GPa, shear modulus 33.7 GPa, Young's modulus 87.3 GPa, Poisson's ratio 0.29."]}, "run_times": {"this_calculation": ["The learned potential PET-OMat, finite-difference Hessian to precondition DFT's relaxation, 2 runs (3 atoms): 9 to 10 s each on 4 vCPUs (AMD EPYC).", "VASP, optB88-vdW relaxation in a fixed cell for the elastic constants, 2 runs (3 atoms, 7×7×7 k-mesh, 2 steps): 46 to 73 s each on 16 vCPUs (AMD EPYC).", "Together these used 33 vCPU-minutes."]}}